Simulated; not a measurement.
{"formula": "NaLiHSiB3O8", "space_group": "P2_1/c", "property": "the elastic constants, and the bulk, shear and Young's moduli", "method": {"name": "small strains, starting from the crystal as relaxed in r²SCAN", "program": "our DFT code", "run_in": "r²SCAN", "as_run": ["Our DFT code strained the relaxed crystal, in r²SCAN."], "in_general": "The cell is strained slightly along each independent direction, its atoms are relaxed, and the elastic constants are read from the stresses, in the ground state's own method and magnetic order. The moduli are Hill's means for a dense polycrystal at 0 K. They say how a perfect crystal gives at first, and nothing of when it yields or breaks. Our DFT code, VASP or ABINIT gives the forces and stresses, and our own scripts fit the constants to them. Outside our DFT code they also relax the atoms, and they correct VASP's stress for its cutoff."}, "notes": ["Our DFT code strained the relaxed crystal, in r²SCAN."], "structure": {"cell": {"a": 6.743, "b": 13.808, "c": 7.671, "beta": 124.17}, "sites": [["Na", "4e", 0.028, 0.0081, 0.2451], ["Li", "4e", 0.4587, 0.1994, 0.1296], ["H", "4e", 0.3108, 0.6146, 0.0522], ["Si", "4e", 0.0429, 0.7477, 0.706], ["B", "4e", 0.233, 0.1514, 0.6864], ["B", "4e", 0.3181, 0.6502, 0.5813], ["B", "4e", 0.464, 0.0055, 0.7155], ["O", "4e", 0.029, 0.1536, 0.7101], ["O", "4e", 0.1239, 0.6581, 0.3581], ["O", "4e", 0.1868, 0.222, 0.5235], ["O", "4e", 0.248, 0.0513, 0.6206], ["O", "4e", 0.2743, 0.7159, 0.7069], ["O", "4e", 0.3184, 0.5467, 0.644], ["O", "4e", 0.4537, 0.1734, 0.8844], ["O", "4e", 0.4679, 0.591, 0.1645]], "relaxed_in": "r²SCAN", "starting_structure": "a measured one from the Crystallography Open Database"}, "values": {"bulk_modulus_in_GPa": 58, "shear_modulus_in_GPa": 38, "Young's_modulus_in_GPa": 93}, "notes_on_the_results": {"notes": ["Elastic constants in GPa (atoms relaxed under strains of about 1%, x along a and y in the plane of a and b): C₁₁ = 125, C₁₂ = 28.0, C₁₃ = 11.2, C₂₂ = 109, C₂₃ = 42.5, C₃₃ = 131, C₄₄ = 33.8, C₅₅ = 44.5, C₆₆ = 30.0, C₁₅ = 5.5, C₂₅ = 3.8, C₃₅ = 16.6, C₄₆ = 12.5.", "A polycrystal, by Hill's mean: bulk modulus 57.8 GPa, shear modulus 37.7 GPa, Young's modulus 92.8 GPa, Poisson's ratio 0.23."]}, "run_times": {"this_calculation": ["Our DFT code, r²SCAN relaxation in a fixed cell for the elastic constants, 9 runs (60 atoms, 40 k-points): from 28 s (4 steps) to 3.6 min (6 steps) on 16 vCPUs, summing to 13 min."]}}